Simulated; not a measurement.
{"formula": "Pt(NH3)2(OH)2Cl2", "space_group": "P2_1/m", "property": "band gap", "method": {"name": "HSE06, without phonons or spin–orbit coupling, but for the values that name the coupling", "program": "dft", "known_error": "In our tests on crystals of molecules or rare-gas atoms, HSE06's gap was 2 to 4.6 eV narrower than our G₀W₀'s and 3.8 narrower than one measured band gap, though 0.3 above one edge of absorption."}, "notes": ["If this gap lies between the filled and the empty d levels of Pt, excitations within that shell can absorb light far below it.", "HSE06's band edges were sought on its k-mesh, at points where the ground state's bands lie at or near their edges, and where its own levels pointed to a narrower gap. So a place that symmetry doesn't fix is usually taken from those bands, and is only rough.", "The change that spin–orbit coupling makes to the gap is from HSE06 made self-consistent with it.", "Coordinates of k are in the reciprocal axes of the conventional cell."], "structure": {"cell": {"a": 6.379, "b": 7.395, "c": 6.565, "beta": 89.34}, "sites": [["N", "4f", 0.2018, 0.0259, 0.2636], ["H", "2e", 0.1818, 0.25, 0.7018], ["H", "2e", 0.8295, 0.25, 0.1045], ["H", "4f", 0.1123, 0.0739, 0.1459], ["H", "4f", 0.146, 0.0817, 0.3981], ["H", "4f", 0.3515, 0.0712, 0.2423], ["Pt", "2e", 0.7961, 0.25, 0.7333], ["O", "2e", 0.0763, 0.25, 0.5958], ["O", "2e", 0.9404, 0.25, 0.0013], ["Cl", "2e", 0.4694, 0.25, 0.8966], ["Cl", "2e", 0.6483, 0.25, 0.4088]], "relaxed_in": "r²SCAN+rVV10", "starting_structure": "a calculated one from the Open Quantum Materials Database"}, "values": {"band_gap_eV": 4.12, "gap_type": "indirect", "valence_top_at": "Γ", "conduction_bottom_at": "near k = (0.45, 0, 0.44)", "least_direct_gap_eV": 4.19, "least_direct_gap_at": "near k = (0.43, 0, 0.38)", "band_gap_with_spin_orbit_eV": 4.06, "least_direct_gap_with_spin_orbit_eV": 4.18}, "ground_state": {"method": "r²SCAN+rVV10", "program": "dft", "energy_above_hull_meV_per_atom": 73, "band_gap_eV": 2.81, "band_gap_with_spin_orbit_eV": 2.73, "magnetic_order": "none"}, "run_times": {"this_property": ["HSE06 single point with band energies, 2 runs (30 atoms): 9 s (16 k-points, bands at 2 k-points) and 18 s (36 k-points, bands at 8 k-points) on 16 vCPUs (AMD EPYC).", "HSE06+SOC single point with band energies (30 atoms, 16 k-points, bands at 2 k-points): 86 s on 16 vCPUs (AMD EPYC).", "Together these used 30 vCPU-minutes."]}}